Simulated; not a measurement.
{"formula": "YAgZn2", "space_group": "Fm-3m", "property": "Bader charges", "method": {"name": "r²SCAN, with Bader's analysis of the density", "program": "our DFT code", "known_error": "In our tests on over 100 crystals, our DFT code's and VASP's mean charges of an element differed by 0.01 e in the median, and by about 0.3 e at most, in perchlorates, where our DFT code's match a calculation with all the electrons."}, "notes": ["A Bader charge is not an oxidation state: in a salt it's usually smaller, and in an alloy it also counts how the atoms share the space.", "Our own script averages the atoms' charges, and gives any maximum of the density on a bond between two like atoms of a non-metal or metalloid to those atoms.", "Electrons between the atoms, as in an electride, count as an atom's unless the density has a maximum there."], "structure": {"cell": {"a": 6.639}, "sites": [["Y", "4a", 0, 0, 0], ["Ag", "4b", 0.5, 0.5, 0.5], ["Zn", "8c", 0.25, 0.25, 0.25]], "relaxed_in": "r²SCAN", "starting_structure": "a calculated one from the Alexandria database"}, "values": {"mean_charges_e": {"Y": 1.54, "Ag": -0.7, "Zn": -0.42}, "mean_basin_volumes_Å3": {"Y": 15.4, "Ag": 21.6, "Zn": 18.1}}, "ground_state": {"method": "r²SCAN", "program": "our DFT code", "energy_above_hull_meV_per_atom": 80, "magnetic_order": "none"}, "run_times": {"this_property": ["Our DFT code, r²SCAN single point with Bader charges (4 atoms, 14×14×14 k-mesh): 18 s on 4 vCPUs (Intel Xeon)."]}}